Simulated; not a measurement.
{"formula": "FeBr3", "space_group": "R-3", "property": "lattice thermal conductivity", "of": {"temperature_K": 300}, "method": {"name": "the phonons' Boltzmann equation with three-phonon, four-phonon and isotope scattering but none by spins, and wave-like tunnelling between branches, on forces from r²SCAN+U+rVV10", "program": "The DFT code, phono3py 4.13 and FourPhonon 1.3, with our own scripts for the force constants", "known_error": "In our test of r²SCAN+rVV10 near 300 K on 14 crystals of layers or chains, and none of molecules, it was typically a factor of 1.4 from the measured value, and mostly too high. None of those was a metal or a magnet, or held hydrogen."}, "notes": ["The conductivity is a mean over directions, for the perfect lattice as it is at 0 K, whether or not that survives to this temperature.", "The force constants were fitted to the forces in 84 randomly displaced supercells, with Born charges found by perturbation theory with PBEsol+U, on the crystal as relaxed in that, with a U of 3.5 eV on Fe.", "Across weak bonds the value is the least sure: in three layered crystals, other random supercells moved it by 11 to 24%, and the ratio of the best direction to the worst by up to 37%.", "The forces are those of the antiferromagnetic state that was calculated, at 0 K. Heat that the spins carry is left out, and so is their scattering of phonons. That scattering would lower the lattice's part, above all where the spins are disordered. In our test at 300 K, MnF₂, MnO and MnTe, and NiO and Fe₂O₃ with a U, came out at 0.7 to 1.4 times their measured conductivities, but Cr₂O₃ at 3.4 times.", "The strongest bonds set the cubic forces' share, which says little of a loosely held atom.", "The carriers' medians are weighted by the heat that each mode carries, and that of the free path needn't be the product of the other two. These medians follow whichever modes still carry the heat, so more scattering can raise them.", "The carriers' speed along a direction is only its part that way, and the figures that name no direction are of the mean.", "Branches are counted from the lowest at each wavevector.", "The phonons' mesh has 1,089 wavevectors, and a listed mode's share of the heat is that of all its equivalent wavevectors together. The modes nearest Γ also stand for the longer waves that the mesh misses, so their shares, and those of the lowest frequencies, depend on the mesh.", "Tunnelling between branches is in the conductivity, and is left out of the shares of the heat and of the medians.", "The heat capacity and the diffusivity too are the vibrations' alone.", "Wavevectors q are in the reciprocal axes of the conventional cell.", "The remaining notes are on the crystal's structure and ground state.", "In our tests on five chlorides and bromides, the gap in r²SCAN with a U was up to 1.5 eV too narrow.", "r²SCAN+U+rVV10 can choose the wrong magnetic order, or give one to a crystal that really has none."], "caution": "Some of these results are doubtful; see the notes after them.", "values": {"conductivity_W_per_m_K": 2.3, "conductivity_by_axis_W_per_m_K": {"a": 3.1, "b": 3.1, "c": 0.67}, "isotopically_pure_conductivity_W_per_m_K": 2.3, "conductivity_in_100_nm_grains_W_per_m_K": 1.8, "conductivity_by_axis_within_one_100_nm_grain_W_per_m_K": {"a": 2.4, "b": 2.4, "c": 0.5}, "frequency_below_which_heat_is_carried_in_100_nm_grains_cm-1": {"50%": 43, "90%": 93}, "percent_of_heat_by_the_lowest_three_branches_in_100_nm_grains": 71, "lattice_thermal_diffusivity_mm2_per_s": 1.6, "isochoric_heat_capacity_MJ_per_m3_K": 1.45, "heat_carriers": {"median_free_path_nm": 20, "median_speed_km_per_s": 1.7, "median_lifetime_ps": 10, "percent_of_heat_capacity_that_carries_half_the_heat": 2.2}, "heat_carriers_along_the_best_direction": {"median_speed_km_per_s": 1.4, "median_lifetime_ps": 9.9, "percent_of_heat_capacity_that_carries_half_the_heat": 1.5}, "heat_carriers_along_the_worst_direction": {"median_speed_km_per_s": 1.3, "median_lifetime_ps": 17, "percent_of_heat_capacity_that_carries_half_the_heat": 0.3}, "frequency_below_which_heat_is_carried_cm-1": {"50%": 36, "90%": 90}, "percent_of_heat_by_frequency_cm-1": {"0 to 20": 20, "20 to 40": 35, "40 to 60": 21, "60 to 80": 7, "80 to 100": 10, "100 to 120": 3, "over 120": 3}, "percent_of_heat_by_branch": {"1": 18, "2": 26, "3": 33, "4": 2, "5": 3, "6": 1, "7 to 24": 16}, "modes_that_carry_the_most_heat": [{"branch": 3, "at": "q = (1/11, 0, 0)", "equivalent_wavevectors": 6, "frequency_cm-1": 18, "speed_km_per_s": 3.3, "lifetime_ps": 64, "percent_of_heat": 5.7}, {"branch": 2, "at": "q = (1/11, 0, 0)", "equivalent_wavevectors": 6, "frequency_cm-1": 11, "speed_km_per_s": 2.0, "lifetime_ps": 96, "percent_of_heat": 3.0}, {"branch": 3, "at": "q = (0, 1/11, 1/3)", "equivalent_wavevectors": 6, "frequency_cm-1": 20, "speed_km_per_s": 2.9, "lifetime_ps": 34, "percent_of_heat": 2.3}, {"branch": 3, "at": "q = (1/11, 0, 1/3)", "equivalent_wavevectors": 6, "frequency_cm-1": 20, "speed_km_per_s": 2.9, "lifetime_ps": 33, "percent_of_heat": 2.2}, {"branch": 1, "at": "q = (1/11, 0, 1/3)", "equivalent_wavevectors": 6, "frequency_cm-1": 13, "speed_km_per_s": 1.8, "lifetime_ps": 55, "percent_of_heat": 1.4}, {"branch": 3, "at": "q = (1/11, 1/11, 0)", "equivalent_wavevectors": 6, "frequency_cm-1": 31, "speed_km_per_s": 3.0, "lifetime_ps": 23, "percent_of_heat": 1.4}, {"branch": 1, "at": "q = (0, 1/11, 1/3)", "equivalent_wavevectors": 6, "frequency_cm-1": 13, "speed_km_per_s": 1.8, "lifetime_ps": 53, "percent_of_heat": 1.3}, {"branch": 3, "at": "q = (2/11, −1/11, 1/3)", "equivalent_wavevectors": 6, "frequency_cm-1": 31, "speed_km_per_s": 3.0, "lifetime_ps": 22, "percent_of_heat": 1.2}], "heat_capacity_weighted_anharmonic_linewidth_percent_of_frequency": 2.3, "cubic_forces_at_classical_thermal_displacements_percent_of_harmonic": 19, "four_phonon_percent_of_heat_carrying_phonons_scattering": 9, "tunnelling_percent_of_conductivity": 5}, "structure": {"cell": {"a": 6.43, "c": 18.416}, "sites": [["Fe", "6c", 0, 0, 0.1664], ["Br", "18f", 0.0009, 0.3529, 0.4202]], "relaxed_in": "r²SCAN+U+rVV10 (U = 2.5 eV on Fe)", "starting_structure": "a calculated one from the Materials Project"}, "ground_state": {"method": "r²SCAN+U+rVV10", "program": "dft", "energy_above_hull_meV_per_atom": 0, "magnetic_order": "antiferromagnetic"}, "notes_on_the_results": {"notes": ["The conductivity would be 10% higher without four-phonon scattering, and 4% lower in the relaxation-time approximation.", "Our own correction for the longest sound waves, which phono3py's mesh samples poorly, gives 8% of the conductivity.", "The grains' walls are taken to scatter every phonon. The conductivity in grains includes 0.12 W/(m K) of tunnelling, which was calculated again with the walls' scattering added to the modes' widths. The values by axis within one grain include tunnelling.", "Tunnelling isn't calculated again for the mean values without four-phonon scattering and with one isotope of each element, but is held at 0.12 W/(m K).", "By the fitted force constants, the lowest optical mode at Γ is 65 cm⁻¹, with 100% of its kinetic energy on Br; and the lowest mode of the waves that double the cell, at q = (0, 0, 3/2), is 20 cm⁻¹, moving the atoms mostly perpendicular to c, with 80% of its kinetic energy on Br and 20% on Fe. Under 40 cm⁻¹ the fit can be off by tens of cm⁻¹, and can hide a weak instability. A mode can be low because its atoms are heavy, so these shares needn't show which atom is held most loosely.", "A separate calculation of its harmonic spectrum, by frozen waves, found no imaginary mode at its own wavevectors."]}, "run_times": {"this_property": ["Drawing of randomly displaced supercells: 1 s on 4 vCPUs (Intel Xeon).", "r²SCAN+U+rVV10 single point, 88 runs (spin-polarised): from 16 s (48 atoms, 6 k-points) to 56 s (80 atoms, 2×2×2 k-mesh) on 16 vCPUs (AMD EPYC), summing to 50 min.", "PBEsol+U single point (16 atoms, 25 k-points, spin-polarised): 10 s on 4 vCPUs (AMD EPYC).", "PBEsol+U relaxation, 2 runs (16 atoms, spin-polarised): 9 s (98 k-points, 2 steps) and 13 s (25 k-points, 7 steps) on 16 vCPUs (AMD EPYC).", "PBEsol+U single point with band energies, 2 runs (16 atoms, 98 k-points, spin-polarised): 13 s (bands at 28 k-points) and 16 s (bands at 51 k-points) on 16 vCPUs (AMD EPYC).", "PBEsol+U DFPT permittivity and Born charges with their ground state (16 atoms, 50 k-points, further k-points of its own for the field's response, spin-polarised): 66 s on 16 vCPUs (AMD EPYC).", "phono3py and FourPhonon, phonon Boltzmann transport with three-phonon scattering and randomly sampled four-phonon processes, after a fit of force constants to given forces (8 atoms, 1,089 three-phonon q-points): 2.0 min on 16 vCPUs (AMD EPYC).", "Together these used 14 vCPU-hours."]}}